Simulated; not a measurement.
{"material": "A free film of body-centred tetragonal (P4₂/mnm) AlN with (100) faces, 3 layers of cations thick, at its crystal's own lattice, bare", "series": ["A free film of body-centred tetragonal (P4₂/mnm) AlN with (100) faces, at its crystal's own lattice, bare. What changes is the thickness.", "A free film of a compound in the phase body-centred tetragonal (P4₂/mnm) with (100) faces, 3 layers of cations thick, at its crystal's own lattice, bare. What changes is the compound."], "method": "Plane-wave PAW DFT in VASP 6.6.1, with static nuclei and a 600 eV cutoff, on a neutral periodic film of Al6N6 with 14 Å of vacuum and a dipole correction. It was cut from the crystal's r²SCAN+rVV10 structure (indexed on a cell of 5.274, 5.274 and 3.097 Å at 90.0°, 90.0° and 90.0°), with a face of 3.097 × 5.274 Å at 90.0°. Energies are on a 4×2 k-mesh that is shifted off Γ. Levels are on a 4×4 one with Γ, which can miss a band's edge, and so are HSE06's energies, as differences from r²SCAN+rVV10's. One-shot HSE06 is HSE06's energy and levels on r²SCAN+rVV10's orbitals, without self-consistency. There is no vibrational energy, substrate or electrode. The learned potential PET-MAD, with an electrostatic term of ours, relaxed 280 arrangements of a face on 2 cuts of the crystal, with the inside held, and then 25 whole films. With its steps, r²SCAN+rVV10 relaxed 1 structure. No larger cell was searched, and no other phase unless the film fell into it. Every atom was free, with no symmetry. The other functionals' values are single points on that structure and on its crystal's. By our own marks, a film keeps its phase if at most a twentieth of its middle layers' bonds break, as few are new, and as vectors they lie within 0.35 Å of the crystal's on average. A bond that moves by over 1.2 Å counts as broken.", "known_errors": ["r²SCAN+rVV10's bare surface energies, as means over Wulff shapes, against 17 measured on oxides, nearly all by calorimetry on powders: 28% off on average (our mark is 25%), and 7 are too large in size; the changes between them are 79% off (mark 50%), and 37 of 49 go the right way. This missed our marks. The measurements disagree too: monoclinic ZrO2 has 3.45 J/m² by its heat of solution (Radha et al., 2009), and 1.93 by that of adsorbing water (Drazin and Castro, 2015).", "r²SCAN+rVV10's shifts of the outer atoms, against 18 from diffraction on TiO2, Al2O3, MgO and ZnO: 64% off on average (our mark is 40%), and 12 are too large in size; 16 of 18 have the right sign. This missed our marks.", "The crystals' ionisation energies in HSE06, one-shot or self-consistent, against 9 from photoemission on oxides and GaN: 7% off on average (our mark is 10%), and 3 are too large in size; the changes between them are 71% off (mark 50%), and 24 of 27 go the right way. This missed our marks.", "A search with twice the effort, from another seed, found a lower form, by over 0.02 J/m², in 0 of 40 bare films that keep their phase. The largest gain was 0.00 J/m², or 0% of their mean surface energy.", "The records give the forms so found, but a film with no such start may have missed as much.", "In PBEsol, Quantum ESPRESSO's energies for each area differ from VASP's by 1.1% on average, in 82 of our bare films.", "On average over the 39 of our bare AlN films that had both, one-shot HSE06 differs from self-consistent HSE06 by 0.2% in the energy for each area, +0.12 eV (+1.9%) in the ionisation energy and +0.01 eV (+0.3%) in the gap."], "thickness_at_the_crystal's_density_nm": 0.79, "r²SCAN+rVV10_phase": "Of the 16 bonds that its middle has as cut, it has broken 0, and it has made 0 new. As vectors they lie 0.18 Å from the crystal's. The coordination there is 3.9. So it keeps its phase.", "energies": {"about": "The film's energy over that of its crystal, for the area of its two faces, so it's their mean.", "surface_energy_J_per_m2": {"r²SCAN+rVV10": 1.888, "r²SCAN": 1.716, "PBEsol": 1.654, "LDA": 1.732, "one-shot HSE06": 1.621, "HSE06": 1.617, "spread_as_percent_of_the_main_value": 14}, "the_compound's_usual_phase": "wurtzite (P6₃mc)", "the_film's_energy_over_that_phase's_crystal_meV_per_cation": {"r²SCAN+rVV10": 713.1, "r²SCAN": 646.9, "PBEsol": 639.0, "LDA": 669.8, "one-shot HSE06": 617.5, "HSE06": 616.2}, "its_own_crystal's_part_of_that_meV_per_cation": {"r²SCAN+rVV10": 71.5, "r²SCAN": 63.7, "PBEsol": 76.8, "LDA": 81.2, "one-shot HSE06": 66.6, "HSE06": 66.8}}, "r²SCAN+rVV10_stress": {"about": "The film's stress beyond its crystal's, as the mean of its two faces. It's positive where a face would shrink, and x is along the cell's first axis.", "surface_stress_N_per_m": {"xx": -3.15, "yy": -3.58, "xy": 0.0}}, "levels_eV": {"the_top's_vacuum_over_the_bottom's": {"r²SCAN+rVV10": 0.0, "r²SCAN": 0.0, "PBEsol": 0.0, "LDA": 0.0, "HSE06": 0.0}, "about_the_edges": "Against the vacuum beside each face. The film's own edges are its last filled and first empty levels, wherever in the film they lie. The crystal's edges are those of the bulk, placed by the mean potential at the middle layers' cations, so they leave out surface states and confinement.", "the_film's_own_edges": {"r²SCAN+rVV10": {"top": {"ionisation_energy": 5.77, "electron_affinity": 2.13}, "bottom": {"ionisation_energy": 5.77, "electron_affinity": 2.13}, "gap": 3.63}, "one-shot HSE06": {"top": {"ionisation_energy": 6.33, "electron_affinity": 2.01}, "bottom": {"ionisation_energy": 6.33, "electron_affinity": 2.01}, "gap": 4.32}, "HSE06": {"top": {"ionisation_energy": 6.24, "electron_affinity": 1.92}, "bottom": {"ionisation_energy": 6.24, "electron_affinity": 1.92}, "gap": 4.32}}, "the_crystal's_edges": {"r²SCAN+rVV10": {"top": {"ionisation_energy": 6.11, "electron_affinity": 1.6}, "bottom": {"ionisation_energy": 6.11, "electron_affinity": 1.6}, "gap": 4.5}, "one-shot HSE06": {"top": {"ionisation_energy": 6.67, "electron_affinity": 1.47}, "bottom": {"ionisation_energy": 6.67, "electron_affinity": 1.47}, "gap": 5.2}, "HSE06": {"top": {"ionisation_energy": 6.56, "electron_affinity": 1.31}, "bottom": {"ionisation_energy": 6.56, "electron_affinity": 1.31}, "gap": 5.25}}}, "r²SCAN+rVV10_structure": {"about": "Coordinations are Hoppe's effective ones, with their weighted bond lengths. An anion's charge is Bader's, with its hydrogens'. A face's anions are those down to 1.2 Å under its outer layer of cations.", "space_group_within_0.05_A": "Pmn2_1", "its_cut_leaves_two_like_faces": true, "the_crystal": {"coordination": 4.0, "bond_A": 1.882, "bader_charge_e": 2.42, "anions": ["4 N on 4 cations at 1.88 Å, -2.42 e"]}, "layers_of_cations_from_the_top": {"coordination": [3.4, 3.9, 3.4], "bond_A": [1.825, 1.86, 1.825], "bader_charge_e": [2.39, 2.42, 2.39]}, "spacings_between_them_A": [2.446, 2.446], "their_changes_from_the_crystal's_percent": [-7.2, -7.3], "each_face's_anions_and_any_foreign_ones_inside": {"top": ["1 N on 3 cations at 1.79 Å, -2.35 e", "1 N on 4 cations at 1.87 Å, -2.42 e"], "bottom": ["1 N on 3 cations at 1.79 Å, -2.35 e", "1 N on 4 cations at 1.87 Å, -2.42 e"]}, "cell_A": [[3.097, 0.0, 0.0], [0.0, 5.274, 0.0], [0.0, 0.0, 19.6]], "fractional_positions": {"N": "0.9989 0.3241 0.6425; 0.4989 0.8229 0.6169; 0.4989 0.1783 0.5132; 0.9989 0.6783 0.4868; 0.9989 0.3229 0.3831; 0.4989 0.8241 0.3575", "Al": "0.9989 0.6552 0.6341; 0.4989 0.1806 0.6154; 0.4989 0.8282 0.5163; 0.9989 0.3282 0.4837; 0.9989 0.6806 0.3846; 0.4989 0.1552 0.3658"}}, "run_times": ["a crystal's r²SCAN+rVV10 relaxation in VASP, with steps from PET-MAD (8 atoms): 309 s on 16 vCPUs (AMD EPYC).", "a search of the faces with the learned potential PET-MAD, 3 runs (12 atoms): 79 to 95 s each on 16 vCPUs (AMD EPYC, Intel Xeon).", "a film's r²SCAN+rVV10 relaxation in VASP, with steps from PET-MAD (12 atoms): 203 s on 8 vCPUs (AMD EPYC).", "relaxations with the learned potential PET-MAD (12 atoms): 28 s on 8 vCPUs (Intel Xeon).", "a film's single points in VASP, in r²SCAN+rVV10, r²SCAN, PBEsol and the LDA, with Bader's charges by critic2 (12 atoms): 240 s on 8 vCPUs (Intel Xeon).", "a film's one-shot HSE06 single point in VASP, after one in r²SCAN+rVV10 (12 atoms): 139 s on 8 vCPUs (Intel Xeon).", "a film's HSE06 single point in VASP, after one in r²SCAN+rVV10 (12 atoms): 213 s on 16 vCPUs (AMD EPYC).", "a crystal's single points in VASP, in r²SCAN+rVV10, r²SCAN, PBEsol and the LDA, with Bader's charges by critic2, 2 runs (4 to 8 atoms): 163 to 229 s each on 8 vCPUs (AMD EPYC).", "a crystal's one-shot HSE06 single point in VASP, after one in r²SCAN+rVV10, 2 runs (4 to 8 atoms): 73 to 108 s each on 8 vCPUs (AMD EPYC).", "a crystal's HSE06 single point in VASP, after one in r²SCAN+rVV10, 2 runs (8 atoms): 213 to 383 s each on 32 vCPUs (AMD EPYC).", "a crystal's single points in VASP, in r²SCAN+rVV10, r²SCAN, PBEsol and the LDA, with Bader's charges by critic2 (8 atoms): 190 s on 16 vCPUs (AMD EPYC).", "a crystal's one-shot HSE06 single point in VASP, after one in r²SCAN+rVV10 (8 atoms): 77 s on 16 vCPUs (Intel Xeon).", "a crystal's r²SCAN+rVV10 relaxation in VASP, with steps from PET-MAD, 4 runs (2 to 4 atoms): 84 to 162 s each on 8 vCPUs (AMD EPYC).", "a crystal's HSE06 single point in VASP, after one in r²SCAN+rVV10 (4 atoms): 232 s on 16 vCPUs (AMD EPYC)."]}